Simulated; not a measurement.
{"formula": "RbTl2MoCl8", "space_group": "P2/m", "property": "electric field gradients and quadrupole couplings", "method": {"name": "r²SCAN+U+rVV10 (U = 2.7 eV on Mo)", "program": "dft", "known_error": "In our tests on 74 crystals, none a known magnet or with a U, 83 quadrupole couplings lay typically 10% from the measured ones, but small ones can be far off, and in four salts with nearly degenerate d orbitals Fe's Mössbauer splittings were mostly 1.6 to 3 times too large."}, "notes": ["The gradients are for atoms at rest. Vzz is the tensor's principal value of largest size. A coupling is the size of eQVzz/h, for the isotope's tabulated quadrupole moment Q (Stone, IAEA, INDC(NDS)-0833, 2021). A site's number counts its element's sites in the structure's order.", "Spin–orbit coupling is left out, which can move the gradients at and beside Tl. In our tests it moved some heavy elements' by next to nothing, and Bi's in Bi₂Se₃ by over half.", "We haven't compared a gradient at Tl with measurement, so the known error doesn't cover it.", "The gradients are those of the magnetic state, whose order, uneven filling of the orbitals or slight distortion can give a site a gradient or an asymmetry that the structure's symmetry forbids. Where it makes a site's atoms differ, the largest is given. An NQR line leaves out the hyperfine field of that order, which would split it.", "The remaining notes are on the crystal's structure and ground state.", "r²SCAN+U+rVV10 can choose the wrong magnetic order, or give one to a crystal that really has none."], "caution": "Some of these results are doubtful; see the notes after them.", "values": {"sites": {"Rb": {"Vzz_1e21_V_per_m2": 2.68, "asymmetry": 0.78, "isotope": "87Rb", "quadrupole_coupling_size_MHz": 8.66, "highest_NQR_line_MHz": 4.75}, "Tl": {"Vzz_1e21_V_per_m2": 8.25, "asymmetry": 0.93}, "Mo": {"Vzz_1e21_V_per_m2": 1.9, "asymmetry": 0.21, "isotope": "95Mo", "quadrupole_coupling_size_MHz": 1.01, "highest_NQR_line_MHz": 0.3}, "Cl1": {"Vzz_1e21_V_per_m2": 13.2, "asymmetry": 0.24, "Vzz_axis": "along b", "isotope": "35Cl", "quadrupole_coupling_size_MHz": 26.1, "highest_NQR_line_MHz": 13.2}, "Cl2": {"Vzz_1e21_V_per_m2": 6.31, "asymmetry": 0.91, "Vzz_axis": "at 14° to its shortest bond (to Mo)", "isotope": "35Cl", "quadrupole_coupling_size_MHz": 12.5, "highest_NQR_line_MHz": 7.04}, "Cl3": {"Vzz_1e21_V_per_m2": -10.1, "asymmetry": 0.74, "Vzz_axis": "at 90° to its shortest bond (to Mo)", "isotope": "35Cl", "quadrupole_coupling_size_MHz": 20.0, "highest_NQR_line_MHz": 10.8}}}, "structure": {"cell": {"a": 5.891, "b": 8.941, "c": 6.958, "beta": 113.23}, "sites": [["Rb", "1a", 0, 0, 0], ["Tl", "2k", 0, 0.2491, 0.5], ["Mo", "1b", 0, 0.5, 0], ["Cl", "2m", 0.2972, 0, 0.6894], ["Cl", "2n", 0.2405, 0.5, 0.7866], ["Cl", "4o", 0.2585, 0.3065, 0.2325]], "relaxed_in": "r²SCAN+U+rVV10 (U = 2.7 eV on Mo)", "starting_structure": "a calculated one from the Alexandria database"}, "ground_state": {"method": "r²SCAN+U+rVV10", "program": "dft", "energy_above_hull_meV_per_atom": 97, "magnetic_order": "antiferromagnetic"}, "notes_on_the_results": {"notes": ["By Löwdin's projections, Cl1's p orbital along the axis of Vzz holds 1.65 electrons, and the two across it 1.90 each on average; Cl2's p orbital along the axis of Vzz holds 1.71 electrons, and the two across it 1.81 each on average; Cl3's p orbital along the axis of Vzz holds 1.93 electrons, and the two across it 1.74 each on average. These counts move charge from anions to cations, so they compare only between sites with like neighbours, and to about 0.03 electron. In our tests such counts followed large changes of a gradient, but not always those of about 10%.", "Where the asymmetry is near 1, Vzz's sign and axis say little.", "The remaining notes are on the crystal's structure and ground state.", "The electrons with a U may settle in several states, and this is the lowest that a search found in this cell.", "The gap in r²SCAN+U+rVV10 may be too narrow, but a U on Mo or W can also open a gap in a crystal that is really a metal."]}, "run_times": {"this_property": ["r²SCAN+U+rVV10 single point with electric field gradients (24 atoms, 72 k-points, spin-polarised): 47 s on 16 vCPUs (Intel Xeon).", "r²SCAN+U+rVV10 single point (24 atoms, 72 k-points, spin-polarised): 58 s on 16 vCPUs (Intel Xeon).", "Together these used 28 vCPU-minutes."]}}